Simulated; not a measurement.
{"formula": "Rh4Zn3Ge", "space_group": "R-3m", "property": "orbital make-up of the electronic states", "method": {"name": "r²SCAN, with Löwdin's projections of the states", "program": "our DFT code", "known_error": "In our tests on 61 crystals, our DFT code and VASP agreed within 0.05 eV on a centre and 1 point on a share nine times in ten, but another choice of orbitals often changes a share by 10 to 60% of itself, and typically moves a centre by 0.1 eV, or by 0.3 for an early metal's d and 0.7 for a metal's p."}, "notes": ["Our DFT code projects the states on free atoms' orbitals, made orthogonal by Löwdin's method, and our own script averages over energy, so counts and shares are approximate.", "A shell's centre is the mean energy of the middle 80% of its filled states, over all its element's atoms, and its marks are the means around their 10% and 90% points. Its count includes its share of the bonds, so a formally empty shell has one too.", "In our tests against measurement (in arXiv:1505.05245 and arXiv:2007.11150), r²SCAN put the d states of Zn and Cd 1.6 to 3.2 eV too high.", "Energies are from the Fermi level, and states are counted down to −12 eV, or −17 for Zn 3d, Ge 4s and Ge 4p. A shell may have gaps between its marks, so its centre is a mean and needn't be a level. Weight in a distant band can pull a mark far out, and the centre too.", "Densities of states are of both spins, and are converged to about 5%, except beside narrow peaks and in dips. Those at the Fermi level are averaged over about 0.1 eV, so beside a steep edge they take in its tail.", "The rest of the states lies in shells that aren't named, such as most elements' outer s, or in no orbital, as between the atoms. Most metals' empty p shells aren't projected on, so their neighbours' counts and shares take in part of that weight."], "structure": {"cell": {"a": 4.229, "c": 20.66}, "sites": [["Rh", "6c", 0, 0, 0.1282], ["Rh", "6c", 0, 0, 0.3789], ["Zn", "3a", 0, 0, 0], ["Zn", "6c", 0, 0, 0.2547], ["Ge", "3b", 0, 0, 0.5]], "relaxed_in": "r²SCAN", "starting_structure": "a guess, made by putting other elements into another crystal's structure, and relaxing or resizing it with learned potentials"}, "values": {"filled_shells": {"Rh 4d": {"electrons_per_atom": 8.6, "centre_eV": -2.42, "lower_mark_eV": -5.3, "upper_mark_eV": -0.9}, "Zn 3d": {"electrons_per_atom": 10.0, "centre_eV": -7.07, "lower_mark_eV": -7.4, "upper_mark_eV": -6.1}, "Ge 4s": {"electrons_per_atom": 1.4, "centre_eV": -9.81, "lower_mark_eV": -11.0, "upper_mark_eV": -4.6}, "Ge 4p": {"electrons_per_atom": 2.9, "centre_eV": -4.57, "lower_mark_eV": -7.2, "upper_mark_eV": -1.6}}, "states_at_the_fermi_level_per_eV_per_atom": 0.28, "mean_states_per_eV_per_atom_in_ranges_from_the_fermi_level": {"−1.5 to 0 eV": 0.98, "−0.3 to 0 eV": 0.32, "0 to 0.3 eV": 0.26, "0 to 1.5 eV": 0.3}, "shares_at_the_fermi_level_percent": {"Rh 4d": 75, "Ge 4p": 6, "Zn 3d": 2, "Ge 4s": 1, "the rest": 16}, "states_at_the_fermi_level_per_eV_per_atom_of_its_element": {"Rh 4d": 0.42, "Zn 3d": 0.013, "Ge 4s": 0.022, "Ge 4p": 0.14}}, "ground_state": {"method": "r²SCAN", "program": "our DFT code", "energy_above_hull_meV_per_atom": 0, "magnetic_order": "none"}, "notes_on_the_results": {"notes": ["Within 1.5 eV of the Fermi level the density of states, per eV and atom and averaged over about 0.1 eV, is highest (1.76) at −1.20 eV. It stays above half of that from −2.58 to −0.68 eV, which reaches beyond those 1.5 eV. Within 1.5 eV of the Fermi level it is lowest (0.15) at +0.55 eV."]}, "run_times": {"this_property": ["Our DFT code, r²SCAN single point with density of states (8 atoms, 10×10×10 k-mesh, 18×18×18 k-mesh for the density of states): 26 s on 16 vCPUs (AMD EPYC)."]}}